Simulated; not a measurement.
{"formula": "PtRu2O6", "space_group": "P-3m1", "property": "band gap and magnetic moments under pressure", "method": {"name": "r²SCAN, from cells of slightly less and more volume with the shape and atoms relaxed, at 0 K", "program": "dft", "known_error": "In our tests of r²SCAN on nine mostly stiff crystals without moments, the gap's dE/d ln V was on average 1.0 eV from the measured one and its dE/dP 7 meV per GPa, though a soft crystal's error per GPa can be many times that, and those tests say nothing of a magnet's slopes."}, "notes": ["The slopes leave out spin–orbit coupling, which can change them.", "The remaining notes are on the crystal's structure and ground state.", "The magnetic orders were compared without spin–orbit coupling, which is strong on Ru, and can change which is lowest.", "r²SCAN can choose the wrong magnetic order, or give one to a crystal that really has none."], "caution": "Some of these results are doubtful; see the notes after them.", "structure": {"cell": {"a": 8.672, "c": 4.571}, "sites": [["Pt", "1a", 0, 0, 0], ["Pt", "2d", "1/3", "2/3", 0.4764], ["Ru", "6g", 0.3562, 0, 0], ["O", "6i", 0.1187, 0.8813, 0.7949], ["O", "6i", 0.2228, 0.7772, 0.234], ["O", "6i", 0.445, 0.555, 0.727]], "relaxed_in": "r²SCAN", "starting_structure": "a calculated one from the Alexandria database"}, "values": {"gap_slope_with_pressure_meV_per_GPa": -0.8, "gap_slope_with_log_volume_eV": 0.13, "least_direct_gap_slope_with_log_volume_eV": 0.13, "log_moment_slope_with_log_volume": 0.7, "hydrostatic_bulk_modulus_GPa": 168}, "ground_state": {"method": "r²SCAN", "program": "dft", "energy_above_hull_meV_per_atom": 95, "band_gap_eV": 0.16, "band_gap_with_spin_orbit_eV": 0.17, "magnetic_order": "antiferromagnetic"}, "notes_on_the_results": {"notes": ["With 1% less and more volume (steps of 0.01 in ln V), and the shape and atoms relaxed, in the same magnetic order, the pressure changes by +1.72 and −1.63 GPa, which is a bulk modulus of 168 GPa. Each 1% of volume changes a by 0.16% and c by 0.68%.", "The r²SCAN gap changes by −1 meV when squeezed and by +1 meV when stretched, so dE/d ln V is 0.13 eV and dE/dP is −0.8 meV per GPa.", "The gap stays direct, so the least direct gap has nearly the same slope.", "The integral of the spin density's size, which is 0.17 μB per atom, changes by −0.71% when squeezed and by +0.69% when stretched, so d ln m/d ln V is 0.70.", "A slope of under 1 eV in the volume is within the method's error, so even its sign is unsure.", "The remaining notes are on the crystal's structure and ground state.", "The ground state's band edges weren't searched for again with spin–orbit coupling, so its gap with that may be too wide.", "Without a U, the gap in r²SCAN of a compound with moments on an open d shell can be several times too narrow."]}, "run_times": {"this_property": ["r²SCAN relaxation in a fixed cell, 5 runs (54 atoms, 100 k-points, spin-polarised): from 60 s (1 step) to 3.0 min (6 steps) on 16 vCPUs, summing to 10 min.", "r²SCAN single point with band energies, 3 runs (54 atoms, 100 k-points, spin-polarised): from 79 s (bands at 41 k-points) to 1.8 min (bands at 56 k-points) on 16 vCPUs (AMD EPYC), summing to 4.6 min.", "Together these used 4.0 vCPU-hours."]}}